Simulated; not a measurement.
{"formula": "MgCu2In", "space_group": "Fm-3m", "property": "relaxed structure and formation energy", "method": {"name": "r²SCAN", "program": "dft", "known_error": "On alloys and other crystals with few anions or none in our tests, it missed measured formation enthalpies by 0.05 eV per atom and volumes by 1.5% on average. Its competing phases and elements may have used any of our builds. Put on one zero, their energies agreed within 0.13 meV per atom in nine of ten, but about one magnetic run in fifty ended in another state."}, "notes": ["A learned potential took the relaxation's first steps, and DFT finished it. No distortion of lower symmetry was looked for, except any that an order of spins or orbitals brings, so the crystal may be unstable against one.", "The hull is built from a list of measured and predicted phases of these elements, in the same method. Most of those were relaxed by a learned potential and then loosely by DFT, which in a few left the potential's cell as it was.", "In our tests the cohesive energies of 22 transition metals missed by 0.4 eV per atom on average, and a compound carries its elements' errors in proportion.", "The states at the Fermi level are averaged over about 0.1 eV.", "The formation energy is relative to hcp Mg, fcc Cu and tetragonal In."], "values": {"formation_energy_eV_per_atom": -0.093, "energy_above_hull_meV_per_atom": 32, "cohesive_energy_eV_per_atom": 3.07, "band_gap_eV": 0.0, "states_at_fermi_level_per_eV_per_atom": 0.2, "unenhanced_sommerfeld_coefficient_mJ_per_K2_per_mol_of_atoms": 0.47, "density_g_per_cm3": 7.09, "volume_Å3_per_atom": 15.6, "magnetic_order": "none", "dimensions_of_bonding": 3, "is_polar": false, "nearest_neighbours_Å": {"Cu–In": 2.73, "Mg–Cu": 2.73}, "neighbours": {"Mg": "8 Cu at 2.73 Å and 6 In at 3.15 Å", "Cu": "4 Mg at 2.73 Å, 4 In at 2.73 Å and 6 Cu at 3.15 Å", "In": "8 Cu at 2.73 Å and 6 Mg at 3.15 Å"}, "lowest_mixture_of_other_formulas": [{"formula": "Mg2Cu3In", "space_group": "P6_3/mmc", "share_of_atoms": 0.429, "formation_energy_eV_per_atom": -0.133, "structure_is_by_analogy": true}, {"formula": "MgCu2In2", "space_group": "P-3m1", "share_of_atoms": 0.357, "formation_energy_eV_per_atom": -0.12, "structure_is_by_analogy": true}, {"formula": "MgCu4In", "space_group": "F-43m", "share_of_atoms": 0.214, "formation_energy_eV_per_atom": -0.121, "structure_is_from": "the Materials Project"}], "energy_above_that_mixture_meV_per_atom": 32}, "structure": {"cell": {"a": 6.296}, "sites": [["Mg", "4a", 0, 0, 0], ["Cu", "8c", 0.25, 0.25, 0.25], ["In", "4b", 0.5, 0.5, 0.5]], "relaxed_in": "r²SCAN", "before_relaxation": {"source": "a calculated one from the Alexandria database", "space_group": "Fm-3m", "cell": {"a": 6.364}, "sites": [["Mg", "4a", 0, 0, 0], ["Cu", "8c", 0.25, 0.25, 0.25], ["In", "4b", 0.5, 0.5, 0.5]]}}, "notes_on_the_results": {"notes": ["Another structure of this formula, one from Alexandria in space group P6_3/mmc, lies 12 meV per atom below the crystal. That structure has a formation energy of −0.105 eV per atom and 16.5 Å³ per atom, and is listed with 8 atoms in its primitive cell. On its own mesh of k-points, that structure's gap is zero in r²SCAN.", "The relaxed crystal is itself among the listed phases, one built by analogy with a form of MgAg₂In.", "No lower state came from starting with parallel spins."]}, "run_times": {"relaxation_and_ground_state": ["The learned potential PET-MAD, first guess at the structure, which DFT may not use (4 atoms): 13 s on 4 vCPUs (AMD EPYC).", "r²SCAN single point, 4 runs (4 atoms): from 6 s (8×8×8 k-mesh, light settings) to 8 s (8×8×8 k-mesh, spin-polarised, light settings) on 4 vCPUs (Intel Xeon), summing to 29 s.", "r²SCAN relaxation, 2 runs (4 atoms, 4 steps): 12 s (9×9×9 k-mesh) and 17 s (15×15×15 k-mesh) on 4 vCPUs (Intel Xeon).", "r²SCAN single point with band energies (4 atoms, 9×9×9 k-mesh, bands at 132 k-points): 9 s on 4 vCPUs (Intel Xeon).", "Together these used 5.3 vCPU-minutes."]}}